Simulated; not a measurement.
{"material": "amorphous SiO₂/largely crystalline HfO₂ with an oxide layer of 75% Dy and 25% Ta", "family": "dipole layers between amorphous silica and largely crystalline hafnia", "design": {"dopant": "Dy", "codopant": "Ta", "share": 25}, "added_cations_1e14_per_cm2": {"Dy": 5.44, "Ta": 1.81}, "method": "Learned potentials made this structure. NEP89 quenched the two films, and PET-MAD relaxed them, and then, with every mass set to 25 u, melted the middle of the stack at 5000 K, held it at 3200 K for 4.5 ps, cooled it to 1400 K in 9 ps and then to 100 K, and relaxed it. r²SCAN in our DFT code at 500 eV (PAW, Γ point, dipole correction) then relaxed it for up to 12 steps, towards 0.12 eV/Å. Atoms tagged 0 stayed where the potentials put them, and those tagged 2 moved as one body. The undoped stacks' and crystalline oxides' values were calculated beforehand in our DFT code, with the same PAW files. A threshold shift is the vacuum step of a blank, which is the same stack with a layer of HfO₂, less this stack's. The learned potential is poor for open 4f shells, so it melted Y in place of Dy, and only the DFT relaxation tells the two apart. There Dy is trivalent, with its 4f electrons held in the core, so their levels are left out of the gap.", "check_against_measurements": "This method missed its check: for six elements, differences between mean shifts were 0.32 V off, where 0.25 was allowed and predicting no change gives 0.44. That supports a large change's direction, and not its size. The other quantities are unchecked. Measured with Dy alone, in other stacks: about −0.25 V from a 1 nm cap, of which an unknown share reached the interface (Van Elshocht et al., Journal of Vacuum Science and Technology B 27, 209, 2009).", "limits": "There is no silicon channel, gate metal or fixed charge, and the layer was put at the interface by hand. The potentials have no explicit long-range electrostatics. PET-MAD's energies favour large dipoles more than r²SCAN's do, so it probably exaggerates differences between layers. The slab's free faces can set its gap. The melt's height is fixed by an assumed volume for each oxide, which the added thickness mostly repeats.", "note": "This is one small glass. Its step scatters from glass to glass by 0.6 to 1.2 V, depending on the layer, so only the mean of many is a prediction. A state's shares are as our DFT code divides it among the atoms, and another division would give other shares.", "caution": "Some of these results are doubtful; see the notes after them.", "zero_of_the_shifts": "The blank only adds HfO₂ to HfO₂, which should shift nothing, yet its vacuum step lies 0.26 ± 0.05 V from that of the stack with no layer, for an unknown cause. So the zero of these shifts is unsure by about that much, and those from the blank were mostly more negative than the measured ones.", "threshold_shift_of_all_cells_V": {"mean": -0.302, "standard_error": 0.072, "cells": 127, "mean_from_the_stack_with_no_layer": -0.039}, "r2SCAN": {"vacuum_step_hafnia_less_silica_eV": -1.671, "slab_gap_eV": 3.599, "highest_filled_state_shares": {"O": 0.94, "Si": 0.01, "Hf": 0.0, "Dy": 0.05, "Ta": 0.0}, "lowest_empty_state_shares": {"O": 0.38, "Si": 0.0, "Hf": 0.62, "Dy": 0.0, "Ta": 0.0}, "threshold_shift_V": 0.904, "largest_force_left_eV_per_angstrom": 0.382, "dopants": {"Dy": {"effective_coordination_number": 5.18, "oxygen_bond_angstrom": 2.295, "share_of_its_oxygens_on_Si": 0.65, "share_of_its_oxygens_on_Hf": 0.38}, "Ta": {"effective_coordination_number": 5.16, "oxygen_bond_angstrom": 1.931, "share_of_its_oxygens_on_Si": 0.36, "share_of_its_oxygens_on_Hf": 0.64}}, "Si_O_Si_bridges": 38, "oxygens_on_one_Si": 19, "O_O_bonds": 0}, "structure_from_the_learned_potentials": {"cell_angstrom": [10.5, 10.5, 30.0], "elements": "O Si Si O O Si Si O O Si O O O O O O Si Si O O O O O Si O O O O O Si O O Si Si Si O O O O O Si O Si O O Si O Si O O O O O O Si Si Si O Si O Si O O O O O Si Si Si O O O O O Hf O O O O O Hf O Hf O Hf O O O O Hf O O O O O Hf O Hf Hf O Hf O O Hf Hf O O O O Hf O O Hf O O Hf Hf O Hf Hf O Hf Hf O O O Hf O O O O Hf O Hf O O Hf Hf O O O O O O O Dy O Ta Dy Ta O O Dy O O O O O O Dy O O Dy O O Dy", "tags": "1000100101101101111100110000111110100111001011001001100111001011001001112222122121212212112222211222212112121122122112121111112121122112221111111111111111111111111111", "positions_angstrom": [[1.894, 2.69, 11.015], [0.858, 0.258, 6.869], [0.683, 7.931, 6.521], [0.767, 7.976, 8.151], [6.041, 1.806, 10.235], [5.648, 7.048, 6.776], [1.409, 3.101, 6.934], [8.297, 6.101, 9.526], [6.904, 7.275, 5.723], [4.962, 0.568, 10.149], [1.144, 6.548, 14.429], [8.52, 2.298, 8.396], [5.793, 9.825, 9.527], [4.918, 10.209, 14.417], [2.857, 6.079, 8.241], [3.633, 2.761, 14.743], [6.292, 6.956, 16.156], [9.202, 0.332, 13.872], [6.929, 6.247, 11.782], [2.177, 8.892, 10.212], [10.346, 3.455, 6.676], [1.143, 9.414, 5.987], [4.242, 10.289, 11.404], [1.366, 4.086, 11.636], [4.306, 6.373, 6.12], [8.108, 4.556, 7.175], [7.948, 8.412, 7.808], [8.141, 2.042, 5.923], [10.163, 9.411, 10.199], [7.657, 2.18, 9.848], [8.056, 2.982, 11.279], [1.847, 5.302, 10.677], [8.221, 6.9, 10.999], [8.178, 8.204, 6.187], [8.759, 9.781, 10.904], [1.36, 10.481, 8.392], [1.685, 6.778, 5.993], [3.668, 1.29, 9.424], [8.259, 0.658, 10.28], [1.853, 10.112, 12.588], [8.206, 0.493, 6.477], [6.148, 6.028, 7.924], [3.829, 3.698, 13.459], [6.993, 0.261, 7.572], [9.688, 0.487, 17.142], [2.898, 9.357, 11.603], [1.627, 2.932, 8.521], [8.802, 3.104, 7.0], [9.575, 7.065, 11.885], [5.395, 8.51, 7.505], [6.852, 3.969, 9.426], [9.532, 1.815, 13.24], [4.411, 6.072, 10.635], [9.749, 0.4, 6.991], [2.838, 5.842, 6.647], [2.77, 2.612, 9.627], [9.032, 3.194, 12.567], [8.379, 3.193, 16.648], [6.639, 9.308, 8.24], [1.596, 1.596, 6.301], [1.323, 4.961, 14.621], [2.412, 4.269, 6.361], [7.786, 8.498, 10.65], [9.106, 9.846, 12.508], [9.667, 7.594, 5.998], [8.064, 9.692, 5.482], [3.221, 5.483, 9.74], [0.899, 9.18, 9.242], [7.376, 5.182, 8.492], [10.316, 4.035, 11.995], [10.468, 4.115, 14.812], [3.775, 3.914, 9.56], [4.577, 6.568, 22.707], [4.247, 8.317, 24.517], [3.098, 10.068, 24.092], [7.056, 4.818, 24.471], [6.85, 3.154, 19.07], [9.5, 8.321, 24.515], [7.098, 10.071, 22.512], [9.647, 3.019, 19.393], [0.434, 1.318, 22.985], [8.265, 8.317, 19.552], [5.691, 4.817, 22.993], [0.609, 8.431, 20.878], [3.101, 3.067, 24.089], [1.803, 4.823, 24.468], [3.419, 1.038, 19.886], [7.104, 6.562, 22.51], [4.213, 1.161, 17.005], [6.996, 9.998, 20.18], [4.574, 3.068, 22.698], [4.573, 10.071, 22.707], [9.825, 6.571, 22.702], [1.802, 1.318, 24.458], [9.499, 4.823, 24.518], [5.019, 1.514, 18.784], [2.908, 6.79, 18.648], [8.354, 6.568, 24.095], [5.689, 1.32, 22.996], [9.497, 1.314, 24.513], [8.352, 3.069, 24.1], [6.85, 0.739, 17.932], [1.849, 3.072, 22.505], [1.01, 3.072, 20.078], [6.09, 4.863, 18.133], [7.104, 3.068, 22.513], [7.391, 8.063, 16.654], [9.825, 3.072, 22.709], [8.478, 0.909, 20.013], [2.051, 10.171, 20.36], [9.819, 10.068, 22.696], [7.058, 8.318, 24.463], [9.07, 7.424, 17.804], [1.849, 10.065, 22.504], [1.853, 6.568, 22.505], [7.981, 2.894, 20.667], [7.5, 6.572, 20.444], [4.243, 1.322, 24.517], [4.626, 7.756, 19.342], [3.101, 6.567, 24.093], [0.888, 4.931, 20.837], [2.972, 2.818, 16.755], [1.541, 6.827, 20.217], [1.862, 3.13, 18.376], [8.241, 4.824, 20.977], [0.76, 1.238, 20.878], [0.44, 4.822, 22.99], [2.112, 4.269, 13.203], [1.806, 8.32, 24.462], [1.484, 9.962, 18.435], [6.052, 8.196, 20.905], [8.352, 10.067, 24.094], [7.055, 1.322, 24.472], [8.594, 1.716, 18.058], [3.167, 8.397, 20.526], [4.245, 4.814, 24.512], [0.438, 8.322, 22.987], [5.687, 8.319, 22.993], [2.262, 4.782, 15.933], [6.04, 1.257, 20.789], [5.626, 5.862, 19.888], [7.848, 5.882, 18.531], [4.304, 2.87, 12.198], [5.662, 7.553, 14.839], [6.809, 5.36, 16.059], [6.29, 10.086, 15.918], [5.263, 6.749, 17.441], [8.674, 4.539, 15.459], [3.035, 0.369, 14.43], [0.863, 10.165, 16.672], [9.388, 6.04, 16.245], [5.34, 9.591, 18.923], [1.69, 7.026, 16.783], [7.879, 0.336, 14.739], [0.288, 6.689, 18.641], [4.577, 3.511, 17.96], [3.166, 8.001, 12.438], [10.429, 8.424, 16.727], [1.704, 1.332, 16.077], [5.078, 7.106, 12.791], [8.145, 4.08, 13.624], [10.472, 10.09, 14.58], [5.72, 4.244, 11.244], [4.674, 5.064, 13.435], [2.244, 9.093, 15.794], [0.477, 8.292, 13.138]]}, "structure_after_r2SCAN": {"cell_angstrom": [10.5, 10.5, 30.0], "elements": "O Si Si O O Si Si O O Si O O O O O O Si Si O O O O O Si O O O O O Si O O Si Si Si O O O O O Si O Si O O Si O Si O O O O O O Si Si Si O Si O Si O O O O O Si Si Si O O O O O Hf O O O O O Hf O Hf O Hf O O O O Hf O O O O O Hf O Hf Hf O Hf O O Hf Hf O O O O Hf O O Hf O O Hf Hf O Hf Hf O Hf Hf O O O Hf O O O O Hf O Hf O O Hf Hf O O O O O O O Dy O Ta Dy Ta O O Dy O O O O O O Dy O O Dy O O Dy", "tags": "1000100101101101111100110000111110100111001011001001100111001011001001112222122121212212112222211222212112121122122112121111112121122112221111111111111111111111111111", "positions_angstrom": [[2.03, 2.585, 10.949], [0.858, 0.258, 6.869], [0.683, 7.931, 6.521], [0.767, 7.976, 8.151], [6.079, 1.749, 10.176], [5.648, 7.048, 6.776], [1.409, 3.101, 6.934], [8.298, 6.076, 9.553], [6.904, 7.275, 5.723], [4.969, 0.557, 10.097], [1.269, 6.35, 14.329], [8.52, 2.298, 8.396], [5.786, 9.773, 9.55], [5.113, 9.825, 13.987], [2.857, 6.079, 8.241], [3.878, 2.637, 14.482], [6.384, 6.721, 15.986], [9.139, 0.293, 13.852], [6.968, 6.343, 11.823], [2.252, 8.828, 10.071], [10.346, 3.455, 6.676], [1.143, 9.414, 5.987], [4.155, 10.35, 11.361], [1.465, 3.97, 11.542], [4.306, 6.373, 6.12], [8.108, 4.556, 7.175], [7.948, 8.412, 7.808], [8.141, 2.042, 5.923], [10.246, 9.413, 10.297], [7.667, 2.113, 9.817], [8.102, 2.948, 11.191], [1.92, 5.222, 10.638], [8.279, 6.92, 11.008], [8.178, 8.204, 6.187], [8.783, 9.759, 10.905], [1.36, 10.481, 8.392], [1.685, 6.778, 5.993], [3.737, 1.268, 9.279], [8.309, 0.619, 10.234], [1.799, 10.096, 12.43], [8.206, 0.493, 6.477], [6.148, 6.028, 7.924], [3.956, 3.714, 13.294], [6.993, 0.261, 7.572], [10.115, 0.363, 17.158], [2.852, 9.32, 11.474], [1.627, 2.932, 8.521], [8.802, 3.104, 7.0], [9.626, 7.068, 11.894], [5.395, 8.51, 7.505], [6.852, 3.969, 9.426], [9.466, 1.766, 13.209], [4.463, 6.067, 10.595], [9.749, 0.4, 6.991], [2.838, 5.842, 6.647], [2.856, 2.592, 9.527], [9.097, 3.122, 12.441], [8.356, 3.042, 16.502], [6.639, 9.308, 8.24], [1.596, 1.596, 6.301], [1.449, 4.772, 14.513], [2.412, 4.269, 6.361], [7.837, 8.484, 10.581], [8.952, 9.821, 12.529], [9.667, 7.594, 5.998], [8.064, 9.692, 5.482], [3.287, 5.449, 9.697], [0.899, 9.18, 9.242], [7.376, 5.182, 8.492], [10.417, 3.901, 11.902], [10.615, 3.891, 14.738], [3.827, 3.901, 9.432], [4.735, 6.308, 22.277], [4.405, 8.057, 24.088], [3.256, 9.808, 23.662], [7.214, 4.558, 24.042], [7.107, 2.899, 18.916], [9.658, 8.061, 24.085], [7.256, 9.811, 22.083], [9.962, 2.795, 19.021], [0.592, 1.058, 22.556], [8.495, 8.133, 19.169], [5.849, 4.557, 22.564], [0.76, 8.183, 20.444], [3.259, 2.808, 23.66], [1.961, 4.563, 24.038], [3.393, 0.878, 19.364], [7.262, 6.302, 22.081], [4.605, 0.9, 16.597], [7.182, 9.797, 19.74], [4.732, 2.808, 22.269], [4.731, 9.811, 22.278], [9.983, 6.312, 22.272], [1.96, 1.058, 24.028], [9.657, 4.563, 24.089], [5.164, 1.255, 18.508], [3.111, 6.434, 18.371], [8.512, 6.308, 23.665], [5.847, 1.06, 22.567], [9.655, 1.054, 24.084], [8.51, 2.809, 23.67], [7.091, 0.379, 17.836], [2.007, 2.812, 22.076], [1.351, 2.759, 19.691], [6.394, 4.544, 17.873], [7.262, 2.809, 22.084], [7.508, 7.839, 16.384], [9.983, 2.812, 22.28], [8.619, 0.77, 19.826], [2.154, 9.841, 19.894], [9.977, 9.808, 22.267], [7.216, 8.058, 24.034], [9.279, 7.281, 17.408], [2.007, 9.805, 22.075], [2.011, 6.308, 22.076], [8.449, 2.835, 20.384], [7.771, 6.382, 20.063], [4.401, 1.063, 24.088], [4.811, 7.456, 19.058], [3.259, 6.307, 23.663], [1.118, 4.631, 20.411], [3.258, 2.639, 16.451], [1.706, 6.538, 19.823], [2.036, 2.978, 17.94], [8.698, 4.731, 20.661], [0.906, 0.929, 20.449], [0.598, 4.562, 22.561], [2.217, 4.123, 13.095], [1.964, 8.06, 24.032], [1.879, 9.38, 17.926], [6.266, 7.978, 20.488], [8.51, 9.807, 23.664], [7.213, 1.062, 24.043], [8.762, 1.509, 17.807], [3.323, 8.149, 20.188], [4.403, 4.554, 24.083], [0.596, 8.062, 22.557], [5.845, 8.059, 22.564], [2.497, 4.587, 15.726], [5.951, 0.794, 20.395], [5.933, 5.508, 19.658], [8.109, 5.662, 18.194], [4.458, 2.938, 12.016], [5.519, 7.418, 14.868], [6.909, 5.154, 15.789], [6.212, 9.814, 15.783], [5.466, 6.414, 17.308], [8.793, 4.354, 15.264], [3.323, 0.295, 13.998], [1.084, 10.004, 16.285], [9.426, 5.947, 15.846], [5.419, 9.219, 18.404], [1.974, 6.966, 16.505], [7.924, 0.296, 14.87], [0.511, 6.512, 18.194], [4.825, 3.217, 17.709], [3.107, 7.996, 12.361], [10.587, 8.25, 16.263], [2.055, 1.104, 15.779], [5.091, 7.264, 12.755], [8.232, 4.088, 13.445], [10.479, 10.121, 14.478], [5.881, 4.393, 11.257], [4.706, 5.125, 13.334], [2.291, 8.935, 15.159], [0.614, 8.251, 13.244]]}, "notes_on_the_results": {"known_limit": "Where our DFT code holds a lanthanide's 4f shell in the core, it uses pslibrary's PAW files with an added f projector. That projector was set by agreement with VASP, so a repeat in VASP isn't wholly independent. "}, "run_times": ["melt and quench of 2 cells with the learned potential PET-MAD, 64 runs (166 atoms): 2,088 to 6,981 s each on 4 vCPUs (AMD EPYC, Intel Xeon).", "r²SCAN relaxation in our DFT code, 127 runs (166 atoms): 126 to 1,321 s each on 16 vCPUs (AMD EPYC, Intel Xeon).", "HSE06 single point in our DFT code, 4 runs (166 atoms): 553 to 970 s each on 16 vCPUs (AMD EPYC, Intel Xeon)."]}